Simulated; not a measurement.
{"formula": "Pr3Si2", "space_group": "P4/mbm", "property": "electron–phonon coupling and superconductivity", "method": {"name": "An attempt at harmonic phonons and their coupling to the electrons by linear response in r²SCAN, without spin–orbit coupling, and then at the isotropic Eliashberg equations, with an assumed μ* of 0.13, the conventional value (arXiv:cond-mat/9604124), which we take at the phonons' root mean square energy", "program": "our DFT code", "known_error": "In our tests on 39 superconductors it gave 0.3 to 5.5 times the measured transition temperature, and typically 1.3 times, on 20 its λ was typically 1.5 times the value inferred from experiment, and a few metals that hardly superconduct, or don't, got transitions of up to 12 K, but no crystal in those tests has 4f moments."}, "notes": ["Our DFT code relaxed the crystal again in r²SCAN, where its volume is the same. Linear response gave its harmonic phonons and their coupling to the electrons, on a mesh that stands for a supercell 11 Å wide. The electrons' smearing of 0.4 eV, with which the phonons were calculated, can hide a weak charge-density wave. For the sums over the Fermi surface, the phonons and their coupling were interpolated onto a much denser mesh.", "The 4f moments of Pr, which would break the pairs and could remove any transition, are left out.", "The remaining notes are on the crystal's structure and ground state.", "Pr is calculated as trivalent, with its 4f electrons held in the core, so their moment and levels are left out. Its PAW file is pslibrary's, regenerated with an added f projector that was set by agreement with VASP."], "caution": "Some of these results are doubtful; see the notes after them.", "values": {"electron_phonon_coupling_lambda": null, "superconducting_temperature_without_4f_moments_K": null}, "structure": {"cell": {"a": 7.865, "c": 4.402}, "sites": [["Pr", "2a", 0, 0, 0], ["Pr", "4h", 0.1767, 0.6767, 0.5], ["Si", "4g", 0.3903, 0.8903, 0]], "relaxed_in": "r²SCAN", "starting_structure": "a calculated one from the Materials Project"}, "ground_state": {"method": "r²SCAN", "program": "our DFT code", "energy_above_hull_meV_per_atom": 0, "magnetic_order_without_4f_moments": "ferromagnetic"}, "notes_on_the_results": {"notes": ["No value is given. The ground state has moments, which a run in PBEsol didn't keep, and this calculation is of the crystal without them.", "The run's numbers follow all the same. They may be far off.", "Coupling: λ = 0.87, with 1.00 states per eV per atom at r²SCAN's Fermi level. The density of states is averaged over much less than 0.1 eV, and a mean over that range differs from it. The phonons that couple have a logarithmic mean of 11.0 meV and a root mean square of 16.9 meV, so λ⟨ω²⟩ = 251 meV². That product goes inversely as the mass of the atoms that move, so it weighs light atoms most, and compares the strength of scattering only between crystals of like masses. The highest phonon is 42.9 meV.", "Phonons under 10.0 meV give half of λ. By wavevector, the 41% of the zone that couples most strongly gives half. The three lowest of the 30 branches give 27%. By the atoms that move, Pr gives 0.65 and Si gives 0.22.", "Transition: the isotropic Eliashberg equations give 5.4 K with an assumed repulsion of μ* = 0.13 at the phonons' root mean square energy, 6.8 K with 0.10 and 4.2 K with 0.16. McMillan's formula gives 5.9 K, and Allen and Dynes's 6.2 K.", "The anisotropic equations, which let the gap vary over the Fermi surface as it can in a clean crystal, and follow the density of states away from the Fermi level, give 5.9 K. At a quarter of that temperature, the middle 90% of the states at the Fermi level have gaps of 0.78 to 1.10 meV, a spread of 35% of their mean.", "The coupling makes the electrons 1 + λ = 1.87 times as heavy, and with that their heat capacity over the temperature is γ = 21.99 mJ/(mol K²) per formula unit. The bands alone give a plasma energy of E = 2.3 eV and a Fermi speed of v = 0.24 × 10⁶ m/s, in the mean over directions. Without defects, the London penetration depth is then ħc√(1 + λ)/E = 117 nm. Mitrović's fit gives a superconducting gap of Δ = 0.865 meV for the isotropic transition, and so a coherence length of ħv/(πΔ(1 + λ)) = 30.5 nm.", "With an eighth of the points on the mesh for the Fermi surface, λ comes out 2% higher, and the transition 0.2 K higher. The full mesh's density of states is within 3% of the converged one. The phonons' own mesh wasn't refined. At q = (0.5, 0, 0), q = (0.5, 0, 0.5), q = (0.5, 0.5, 0) and q = (0.5, 0.5, 0.5) in the reciprocal axes of the cell that is given, where a distortion would double the primitive cell, the phonons are merely interpolated, so an instability there could be missed.", "The remaining notes are on the crystal's structure and ground state.", "DFT often gives a metal weak moments, outside its 4f shells, that the real one lacks, so this one's may not be real. In the real crystal, ordered 4f spins can induce such weak moments, and set their order.", "In its magnetic order, a distortion shifts atoms by up to 0.01 Å, which is averaged out in the structure that is given."]}, "run_times": {"this_property": ["Our DFT code, r²SCAN single point, 2 runs (10 atoms): 10 s (45 k-points) and 22 s (350 k-points) on 4 vCPUs (Intel Xeon).", "Our DFT code, r²SCAN relaxation (10 atoms, 160 k-points, 4 steps): 8 s on 16 vCPUs (Intel Xeon).", "Our DFT code, r²SCAN DFPT electron–phonon coupling with its ground state, Boltzmann resistivity and Eliashberg equations (10 atoms, 108 k-points, 4-point q-mesh, 2,048-point fine k- and q-mesh): 97 min on 32 vCPUs (Intel Xeon).", "Together these used 52 vCPU-hours."]}}